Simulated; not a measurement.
{"formula": "KAl(BH4)4", "space_group": "Fddd", "property": "dielectric response", "method": {"name": "r²SCAN perturbation theory, at 0 K", "program": "dft", "known_error": "In our tests against measurements, in r²SCAN, electronic permittivities of main-group and closed-shell compounds were typically 4% too high (65 crystals)."}, "notes": ["Harmonic stretches of bonds to H lie several per cent above the real ones.", "The indices and the reflectance, at normal incidence, hold well below the gap and above the vibrations, and the polarisability is by Clausius and Mossotti's relation. A single permittivity is a mean over directions, and the single index and the reflectance follow from the mean electronic permittivity. The principal indices are listed lowest first, and the birefringence is their spread.", "Tensors have x along a and y in the plane of a and b, and a Born tensor is that of the atom at its site's listed position, with a row for each direction of the field. An element's sites are numbered in the structure's order.", "The listed frequencies are harmonic, at Γ and transverse, with each degenerate set given once. Stability away from Γ wasn't calculated.", "The remaining notes are on the crystal's structure and ground state.", "The gap in r²SCAN is typically 20 to 30% too narrow, by our tests."], "caution": "Some of these results are doubtful; see the notes after them.", "values": {"static_permittivity": null, "electronic_permittivity": 2.35, "ionic_permittivity": null, "refractive_index": 1.53, "principal_refractive_indices": [1.488, 1.549, 1.559], "birefringence": 0.07, "reflectance_below_the_gap": 0.044, "electronic_polarisability_Å3_per_formula_unit": 16.0, "static_permittivity_tensor": null, "electronic_permittivity_tensor": [[2.43, 0, 0], [0, 2.22, 0], [0, 0, 2.4]], "born_charges_e": [{"site": "K", "mean": 1.24, "tensor": [[1.31, 0, 0], [0, 1.21, 0], [0, 0, 1.2]]}, {"site": "Al", "mean": 2.19, "tensor": [[2.48, 0, 0], [0, 1.45, 0], [0, 0, 2.63]]}, {"site": "B", "mean": 0.17, "tensor": [[0.25, -0.03, 0.06], [-0.06, 0.08, -0.05], [0.04, 0.04, 0.19]]}, {"site": "H1", "mean": -0.24, "tensor": [[-0.17, -0.02, 0], [-0.02, -0.13, 0.11], [-0.02, 0.07, -0.43]]}, {"site": "H2", "mean": -0.25, "tensor": [[-0.19, -0.15, 0.13], [-0.1, -0.33, 0.14], [0.12, 0.18, -0.23]]}, {"site": "H3", "mean": -0.27, "tensor": [[-0.34, 0.08, 0.27], [-0.02, -0.15, 0.03], [0.27, -0.06, -0.33]]}, {"site": "H4", "mean": -0.27, "tensor": [[-0.5, -0.1, 0.05], [-0.12, -0.14, -0.02], [0.03, -0.02, -0.16]]}], "infrared_active_frequencies_cm-1": [65, 81, 109, 118, 120, 137, 200, 228, 240, 298, 342, 348, 368, 430, 446, 452, 500, 509, 638, 651, 699, 985, 992, 996, 1150, 1158, 1163, 1182, 1188, 1195, 1267, 1270, 1301, 1439, 1445, 1447, 2233, 2234, 2283, 2329, 2332, 2375, 2501, 2507, 2508, 2565, 2570, 2574], "permittivity_that_each_adds": null, "other_optical_frequencies_cm-1": [55, 64, 65, 77, 99, 110, 115, 120, 123, 159, 190, 222, 231, 237, 248, 251, 253, 266, 301, 343, 346, 374, 429, 452, 460, 469, 474, 500, 501, 502, 525, 632, 641, 643, 654, 701, 987, 996, 999, 999, 1003, 1156, 1156, 1158, 1168, 1172, 1173, 1175, 1180, 1189, 1192, 1266, 1268, 1269, 1273, 1302, 1445, 1447, 1450, 1468, 1471, 2234, 2235, 2284, 2308, 2312, 2326, 2327, 2327, 2334, 2380, 2509, 2509, 2513, 2515, 2524, 2574, 2575, 2583, 2585, 2585], "highest_polar_longitudinal_frequency_cm-1": 2581}, "structure": {"origin_choice": 2, "cell": {"a": 9.733, "b": 12.135, "c": 14.653}, "sites": [["K", "8a", 0.125, 0.125, 0.125], ["Al", "8b", 0.125, 0.125, 0.625], ["B", "32h", 0.0233, 0.3074, 0.9774], ["H", "32h", 0.0149, 0.0469, 0.8049], ["H", "32h", 0.013, 0.3437, 0.7914], ["H", "32h", 0.0535, 0.0003, 0.6787], ["H", "32h", 0.1116, 0.279, 0.2909]], "relaxed_in": "r²SCAN", "starting_structure": "a calculated one from the Materials Project"}, "ground_state": {"method": "r²SCAN", "program": "dft", "energy_above_hull_meV_per_atom": 0, "magnetic_order": "none"}, "notes_on_the_results": {"notes": ["The static permittivity is too unsure to count as a result. It rests on a polar vibration so soft, at 65 cm⁻¹, that a small error in the forces would change it by more than a fifth. As calculated, the static permittivity would be 5.98 along a, 3.32 along b and 4.96 along c, with a mean of 4.76. The polar vibrations' mean frequency, weighted by what each adds and taken over inverse squares, is only roughly 87 cm⁻¹.", "The lowest optical vibration's kinetic energy is 45% B, 27% K and 19% H, and the highest one's 89% H and 11% B.", "The lowest vibration at Γ, at 55 cm⁻¹, is too near zero to tell whether the crystal would distort.", "The structure's symmetry forbids piezoelectricity."]}, "run_times": {"this_property": ["r²SCAN DFPT Γ-point phonons, permittivity and Born charges with their ground state (44 atoms, 3×3×3 k-mesh, further k-points of its own for the field's response): 38 s on 16 vCPUs (AMD EPYC)."]}}